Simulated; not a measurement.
{"subject": "Segregation of Ta in place of Si to the Σ5 (310)[001] symmetric tilt boundary of CoSi2 (fluorite)", "series": ["Guests in place of Si at the Σ5 (310)[001] symmetric tilt boundary of CoSi2 (fluorite), in which the guest changes", "Ta in place of Si at the grain boundaries of CoSi2 (fluorite), in which the boundary changes"], "method": "Plane-wave PAW r²SCAN, at a cutoff of 510 eV, with no spin–orbit coupling, zero-point energy or entropy. The periodic cell has 174 sites and one guest for every 0.89 nm² of the boundary, 8.4 Å from its images. Its size is fixed, and its second boundary, whose atoms are held, is 12.4 Å away. The learned potential PET-MAD proposed forms at the boundary from 142 starts. r²SCAN relaxed 7 of those forms, mostly the likeliest to be lowest. The perfect crystal, in a cell of 96 sites, was searched likewise. Throughout, the perfect crystal included, the guest replaces one Si atom. It may prefer another sort of site, which isn't compared here. A guest beside a vacancy wasn't tried, and a large one may lie lower there. Relaxations ran to 0.015 eV/Å, looser than the program's default, on 4 k-points with a Gaussian smearing of 0.25 eV. Each energy is a single point on 26 k-points, at a smearing of 0.15 eV, with a search for lower electronic states, extrapolated to no smearing. In those the program solves a few k-points and interpolates to the rest, which isn't its default, and the search's trials take a coarser mesh. The other cells' meshes are about as dense. The other methods are such single points on r²SCAN's lowest structures, scaled to their own volume of CoSi2: PBEsol (390 eV, lengths × 0.9993) and RPBE (390 eV, lengths × 1.0144). Neighbours are an element's atoms up to 1.25 times as far as its nearest. A segregation energy is a form's energy less that of the guest's lowest form in the perfect crystal, so a negative one means that the boundary binds it. Whether the guest would dissolve or precipitate isn't tested.", "known_errors": "In our tests on 6 cases in conducting compounds, twice the area moved the lowest segregation energy by 0.03 eV on average (3% of the mean size, and at most 0.05 eV), and the change in the work of separation by 0.02 eV on average (2% of the mean size, and at most 0.03 eV). Harder searches on other potentials found a form over 0.05 eV lower, in the bulk or at the boundary, in 1 of 20 random cases, and on the faces in 1 of 20. The wider cells were of NiAl, RuAl and TiN, the searches were in those, ZrN and TaN, and neither had a silicide or an antisite. ", "lab_check": "Too few measurements could be compared to pass or fail our segregation energies in conducting compounds. Against the only one, a loosely measured free energy in NiAl, r²SCAN bound the guest too strongly, by 438% of the measured size.", "clean_boundary": {"method": "r²SCAN", "crystal": "fluorite", "sigma": 5, "disorientation_deg": 36.87, "energy_J_m2": 1.29, "excess_volume_A": 0.22, "work_of_separation_J_m2": 3.41, "roomiest_hole_radius_A": 2.49, "roomiest_hole_radius_in_the_bulk_A": 2.3, "repeat_in_coincidence_cells": 2, "found_by": "A search of 6,984 trials on interatomic potentials, ranked by the learned PET-MAD, varied the grains' slide, the boundary's number of atoms and its repeat, at the crystal's composition. r²SCAN relaxed the lowest candidates, and this is the lowest of those that ended soundly, or the simplest that ties with it. Another form lies within 3% of its energy."}, "in_the_perfect_crystal": [{"form": "in place of Si", "r²SCAN": {"site_without_the_guest": {"neighbours": "4 Co at a mean 2.30 Å and 6 Si at a mean 2.66 Å", "Voronoi_volume_A3": 13.5}, "guest_to_neighbours_A": {"Co": [2.36, 2.36, 2.36, 2.36], "Si": [2.71, 2.71, 2.71, 2.71, 2.71, 2.71]}, "guest_Voronoi_volume_A3": 14.4, "largest_move_of_the_host_A": 0.06, "guest_Bader_charge_e": 1.37}}], "at_the_boundary": [{"form": "in place of Si, 0.7 Å from the plane", "such_places_per_nm2": 1.12, "r²SCAN": {"site_without_the_guest": {"neighbours": "3 Co at a mean 2.26 Å and 5 Si at a mean 2.59 Å", "Voronoi_volume_A3": 13.5}, "guest_off_that_site_A": 1.13, "guest_to_neighbours_A": {"Co": [2.53, 2.67, 2.76, 2.94, 3.07], "Si": [2.54, 2.54, 2.59, 2.66, 2.68, 2.86, 2.91, 2.99, 3.17]}, "guest_Voronoi_volume_A3": 14.6, "largest_move_of_the_host_A": 0.62, "guest_Bader_charge_e": 1.23, "segregation_energy_eV": -1.31}}, {"form": "in place of Si, 1.8 Å from the plane", "such_places_per_nm2": 1.12, "r²SCAN": {"site_without_the_guest": {"neighbours": "4 Co at a mean 2.41 Å and 6 Si at a mean 2.73 Å", "Voronoi_volume_A3": 14.5}, "guest_to_neighbours_A": {"Co": [2.46, 2.49, 2.49, 2.59], "Si": [2.64, 2.69, 2.72, 2.74, 2.8, 3.03, 3.04, 3.12]}, "guest_Voronoi_volume_A3": 15.3, "largest_move_of_the_host_A": 0.18, "guest_Bader_charge_e": 1.39, "segregation_energy_eV": -1.16}}, {"form": "in place of Si, 0.7 Å from the plane", "such_places_per_nm2": 1.12, "r²SCAN": {"site_without_the_guest": {"neighbours": "4 Co at a mean 2.29 Å and 3 Si at a mean 2.51 Å", "Voronoi_volume_A3": 13.7}, "guest_off_that_site_A": 1.27, "guest_to_neighbours_A": {"Si": [2.52, 2.53, 2.58, 2.68, 2.7, 2.72, 3.05], "Co": [2.56, 2.75, 2.76, 2.78, 2.9, 3.1]}, "guest_Voronoi_volume_A3": 14.5, "largest_move_of_the_host_A": 0.47, "guest_Bader_charge_e": 1.23, "segregation_energy_eV": -0.96}}, {"form": "in place of Si, 1.8 Å from the plane", "such_places_per_nm2": 1.12, "r²SCAN": {"site_without_the_guest": {"neighbours": "4 Co at a mean 2.40 Å and 6 Si at a mean 2.75 Å", "Voronoi_volume_A3": 14.5}, "guest_to_neighbours_A": {"Co": [2.42, 2.45, 2.5, 2.55], "Si": [2.64, 2.71, 2.74, 2.78, 2.87, 2.99, 3.12, 3.2]}, "guest_Voronoi_volume_A3": 15.4, "largest_move_of_the_host_A": 0.19, "guest_Bader_charge_e": 1.38, "segregation_energy_eV": -0.93}}, {"form": "in place of Si, 0.2 Å from the plane", "such_places_per_nm2": 1.12, "r²SCAN": {"site_without_the_guest": {"neighbours": "5 Co at a mean 2.46 Å and 5 Si at a mean 2.66 Å", "Voronoi_volume_A3": 13.6}, "guest_to_neighbours_A": {"Co": [2.44, 2.57, 2.58, 2.66, 2.73], "Si": [2.53, 2.54, 2.66, 2.7, 2.91, 3.06]}, "guest_Voronoi_volume_A3": 14.8, "largest_move_of_the_host_A": 0.31, "guest_Bader_charge_e": 1.29, "segregation_energy_eV": -0.92}}, {"form": "off its site, on the plane, with one Si site (the tightest) left empty 2.4 Å away", "such_places_per_nm2": 1.12, "r²SCAN": {"site_without_the_guest": {"neighbours": "4 Co at a mean 2.26 Å and 5 Si at a mean 2.59 Å", "Voronoi_volume_A3": 12.8}, "guest_off_that_site_A": 2.39, "guest_to_neighbours_A": {"Si": [2.55, 2.56, 2.56, 2.57, 2.61, 2.62, 2.69, 2.7], "Co": [2.68, 2.85, 2.85, 2.86, 2.91, 3.03]}, "guest_Voronoi_volume_A3": 13.6, "largest_move_of_the_host_A": 0.25, "guest_Bader_charge_e": 1.22, "segregation_energy_eV": -0.35}}, {"form": "off its site, on the plane, with one Si site (the roomiest) left empty 2.3 Å away", "such_places_per_nm2": 1.12, "r²SCAN": {"site_without_the_guest": {"neighbours": "1 Co at a mean 2.18 Å and 6 Si at a mean 2.53 Å", "Voronoi_volume_A3": 15.0}, "guest_off_that_site_A": 2.3, "guest_to_neighbours_A": {"Si": [2.48, 2.53, 2.6, 2.61, 2.61, 2.63, 2.68, 2.76], "Co": [2.72, 2.81, 2.86, 2.92, 2.93, 3.09]}, "guest_Voronoi_volume_A3": 14.0, "largest_move_of_the_host_A": 0.2, "guest_Bader_charge_e": 1.13, "segregation_energy_eV": -0.12}}], "lowest_form": {"segregation_energy_eV": {"r²SCAN": -1.31, "PBEsol": -1.14, "RPBE": -1.03}, "agreement": "The methods agree on the sign. In r²SCAN, PBEsol and RPBE the boundary binds the guest. They span 0.28 eV, or 21% of the largest."}, "cohesion": {"method": "The cell is parted at a weak cut, though not the weakest, by 13 Å of vacuum, with a dipole correction, and relaxed. The change in the work of separation is the guest's energy on the faces less that in its lowest form at the boundary (Rice and Wang's measure), so a positive one strengthens it and a negative one embrittles it. This is ideal brittle parting, with no plasticity, and it matters only as far as the guest gathers there. r²SCAN relaxed 4 of the potential's forms on the faces.", "lab_check": "Too few measurements could be compared to pass or fail our changes to cohesion in conducting compounds. r²SCAN had the right sign for 0 of 2 guests that mechanical tests find to strengthen NiAl's boundaries, or for 2 of 2 with the guest left where the cut finds it. No other compound was checked.", "doubts": ["Some of these results are doubtful; see the notes after them."], "with_the_guest_in_its_lowest_form_on_or_just_under_either_face": {"form": "2.2 Å beneath the outermost plane of a face, with one Si site left empty 2.3 Å away", "r²SCAN": {"site_without_the_guest": {"neighbours": "4 Si at a mean 2.47 Å"}, "guest_off_that_site_A": 2.29, "guest_to_neighbours_A": {"Si": [2.49, 2.49, 2.56, 2.56, 2.7, 2.71, 2.74, 2.75], "Co": [2.69, 2.74, 2.75, 2.8, 3.08]}, "guest_Voronoi_volume_A3": 14.3, "largest_move_of_the_host_A": 0.5, "guest_Bader_charge_e": 1.09, "change_in_work_function_eV": -0.09, "segregation_energy_eV": -1.59}, "change_in_work_of_separation_eV_per_guest": {"r²SCAN": -0.29, "PBEsol": -0.47, "RPBE": -0.37}, "at_this_coverage": {"r²SCAN": {"J_m2": -0.05, "percent_of_the_clean_work": -1.5}}, "agreement": "The methods agree on the sign. In r²SCAN, PBEsol and RPBE it lowers the work of this parting, which may not be the easiest. They span 0.18 eV, or 38% of the largest."}, "with_the_guest_left_where_that_cut_finds_it": {"form": "in the outermost plane of a face that ends in Co and Si, with one Si site left empty on the other face", "r²SCAN": {"site_without_the_guest": {"neighbours": "2 Co at a mean 2.25 Å and 3 Si at a mean 2.55 Å"}, "guest_to_neighbours_A": {"Si": [2.45, 2.53, 2.56, 2.6, 2.6], "Co": [2.52, 2.73, 2.79]}, "largest_move_of_the_host_A": 0.2, "guest_Bader_charge_e": 0.96, "change_in_work_function_eV": -0.39, "segregation_energy_eV": -0.44}, "change_in_work_of_separation_eV_per_guest": {"r²SCAN": 0.86, "PBEsol": 0.89, "RPBE": 0.87}, "at_this_coverage": {"r²SCAN": {"J_m2": 0.15, "percent_of_the_clean_work": 4.5}}, "agreement": "The methods agree on the sign. In r²SCAN, PBEsol and RPBE it raises the work of this parting, which isn't the easiest. They span 0.03 eV, or 3% of the largest."}, "notes_on_the_results": {"doubts": ["Relaxed again without the guest, the host of the lowest form on the faces ends in another form, 0.17 eV below the clean parted cell in r²SCAN. The guest's energies there count from that host. If it takes that form only once the guest has gone, they're too high by as much.", "In r²SCAN and RPBE, on the faces, the cell without the guest is magnetic, which may be an artefact.", "So its faces are metastable, and the value of a guest that disturbs them is unsure by up to about 0.6 eV."]}}, "structure": {"about": "The lowest form at the boundary, relaxed in r²SCAN, in Å, from the guest outwards. The boundary is normal to z.", "cell": [[10.631, 0.0, 0.0], [0.0, 8.405, 0.0], [0.0, 0.0, 24.816]], "atoms": "Ta 0.00 0.00 0.00; Co 0.06 -2.46 -0.62; Si -1.22 -1.83 1.28; Si 1.53 -1.60 1.25; Si -0.91 2.17 -1.06; Si -2.64 0.01 0.33; Co 2.59 0.35 0.51; Si -1.23 1.01 2.17; Co 0.17 2.52 1.10; Si 1.43 0.96 2.28; Si 1.64 2.24 -0.88; Co 0.07 -0.76 2.84; Si -1.19 -1.18 -2.48; Co -2.46 0.63 -1.72; Si 1.35 -1.30 -2.56; Co 2.59 0.41 -1.93; Si -1.18 1.26 -3.58; Co 0.25 2.91 -2.80; Si 1.43 1.19 -3.68; Si 1.36 -4.05 0.48; Co 0.07 -0.52 -4.34; Si -1.29 -4.19 0.47; Co -2.84 3.26 -0.99; Si 4.42 -0.09 -0.67; Si -1.17 -3.83 -2.01; Si 1.40 -3.80 -1.93; Si 4.03 -1.51 1.29; Si -3.98 -1.67 1.31; Si -3.93 0.96 2.20; Co 4.01 2.17 -0.83; Si -1.19 3.43 2.95; Si -1.21 -2.44 3.82; Si 4.07 0.99 2.13; Co -2.57 -3.31 2.15; Si 1.44 -2.42 3.78; Si -3.83 -1.15 -2.52; Si 1.43 3.45 2.94; Co 2.77 -3.29 2.03; Si -4.40 1.69 -0.82; Si -1.20 0.06 4.63; Si 1.43 0.07 4.63; Co -2.53 1.76 3.80; Si 4.04 -1.29 -2.71; Co 2.76 1.81 3.84; Co -2.48 -2.83 -3.51; Si -3.79 1.27 -3.53; Co 2.78 -2.99 -3.46; Si 4.11 1.31 -3.41; Si -3.98 -3.98 0.50; Si -3.98 -3.56 -1.98; Co -5.29 -2.18 -0.64; Si 1.48 -2.13 -5.20; Si -1.20 -2.14 -5.29; Si 4.12 -4.18 0.46; Co -5.13 2.61 1.25; Si -1.18 3.79 -4.42; Si -3.89 -2.43 3.83; Si 4.13 -3.91 -1.90; Si -3.90 3.43 2.99; Si 1.50 3.77 -4.48; Si -3.88 0.08 4.65; Co -5.24 -0.76 2.97; Si 4.07 -2.45 3.81; Si 4.11 3.45 2.97; Si -1.20 2.61 5.47; Co 0.13 -4.11 4.62; Co -2.51 2.11 -5.24; Si -1.20 0.39 -6.06; Si 4.08 0.10 4.66; Si 1.45 0.36 -6.05; Co -2.53 -1.59 5.48; Si 1.44 2.62 5.52; Co 2.83 2.06 -5.22; Co 2.75 -1.60 5.49; Co 0.12 0.90 6.31; Co -5.06 2.97 -2.71; Co -5.17 -0.43 -4.28; Si -3.86 -2.08 -5.21; Si 4.12 -2.11 -5.18; Si -3.81 3.81 -4.40; Si 4.16 3.75 -4.39; Si -3.86 0.41 -6.04; Co 0.14 -3.80 -6.10; Si -3.89 2.60 5.47; Si -1.20 -3.28 6.33; Si -1.19 -0.78 7.15; Si 1.44 -3.28 6.36; Si 4.15 0.38 -6.03; Si 4.09 2.62 5.52; Si 1.47 -0.73 7.21; Co -2.54 -1.28 -6.91; Co 2.80 -1.29 -6.90; Si 1.45 2.88 -6.90; Si -1.20 2.93 -6.96; Co 0.13 1.21 -7.75; Si -3.87 -3.27 6.33; Co -5.23 -4.11 4.66; Si -3.87 -0.75 7.14; Si -1.25 1.71 7.96; Si 4.10 -3.26 6.37; Co -5.21 0.93 6.34; Si 4.08 -0.74 7.18; Co -2.55 3.42 7.13; Si 1.38 1.79 8.00; Si -1.21 -2.97 -7.78; Co 0.13 -2.41 8.07; Si 1.47 -2.97 -7.76; Si -3.86 2.93 -6.92; Co 2.77 3.44 7.24; Si 4.15 2.92 -6.88; Si -1.21 -0.45 -8.60; Si 1.48 -0.46 -8.60; Co -5.18 -3.78 -6.05; Si -3.84 1.72 7.99; Si -3.85 -2.96 -7.74; Si 4.15 1.80 8.03; Co -2.53 -0.08 8.86; Si 4.12 -2.97 -7.72; Co 2.78 0.18 8.94; Si -3.85 -0.43 -8.58; Co -5.19 1.23 -7.77; Si 4.11 -0.46 -8.59; Co 0.13 -2.12 -9.46; Co 2.79 3.71 -8.54; Si -1.19 2.07 -9.43; Si -1.22 -4.11 8.76; Si 1.46 2.03 -9.43; Co -2.56 3.76 -8.65; Co -5.15 -2.38 8.06; Si 1.49 -1.54 9.68; Si 1.42 -4.19 8.96; Co -0.08 2.59 9.68; Si -1.18 -1.73 9.88; Si -3.84 -4.12 8.82; Si -3.92 2.09 -9.48; Si 4.09 2.04 -9.44; Si -1.13 0.73 10.42; Si 4.19 -4.14 8.80; Si 4.12 -1.53 9.66; Co -2.55 0.41 -10.29; Si 1.40 1.09 10.50; Si -3.81 -1.74 9.89; Co 2.79 0.33 -10.37; Co -5.15 -2.12 -9.42; Si 1.45 -3.88 -10.22; Si -1.17 -3.85 -10.28; Si -3.91 0.74 10.41; Si -1.11 -1.19 -11.14; Co -5.08 2.61 9.76; Si 1.51 -1.40 -11.13; Co 2.92 -3.28 10.45; Si 4.20 0.91 10.49; Co -2.45 -3.56 10.60; Co 0.10 2.88 -11.13; Si 4.16 -3.83 -10.09; Si -3.90 -3.85 -10.32; Co 0.19 -0.66 11.75; Co -2.55 2.29 11.27; Si -3.93 -1.21 -11.13; Si 4.10 -1.41 -11.12; Si -1.24 1.23 -11.95; Si 1.41 1.25 -11.94; Si 1.12 -2.78 11.73; Co 1.51 3.35 11.55; Si -0.73 3.71 11.70; Si 3.85 3.20 11.53; Si -3.86 1.26 -11.95; Si 4.19 1.06 -11.92; Co 2.94 -3.34 -11.88; Si -2.47 -2.88 -12.14; Co 5.30 2.96 -11.26; Co -5.14 -0.60 11.78; Si 4.72 -2.70 11.70; Si -4.29 3.86 11.65"}, "run_times": ["relaxations with the learned potential PET-MAD, which propose the guest's sites, 3 runs (96 to 174 atoms): 79 to 1,760 s each on 16 vCPUs (AMD EPYC, Intel Xeon).", "r²SCAN relaxation, 12 runs (96 to 174 atoms): 70 to 611 s each on 8 vCPUs (AMD EPYC, AMD EPYC 9755).", "r²SCAN single point, with a search for lower electronic states, in the DFT code, 2 runs (96 atoms): 477 to 797 s each on 8 vCPUs (AMD EPYC).", "PBEsol stresses of the perfect crystal, for its lattice, in the DFT code (3 atoms): 6 s on 16 vCPUs (AMD EPYC).", "PBEsol single point, with a search for lower electronic states, in the DFT code, 2 runs (96 atoms): 176 to 179 s each on 8 vCPUs (AMD EPYC).", "RPBE stresses of the perfect crystal, for its lattice, in the DFT code (3 atoms): 6 s on 16 vCPUs (AMD EPYC).", "RPBE single point, with a search for lower electronic states, in the DFT code, 2 runs (96 atoms): 163 to 331 s each on 8 vCPUs (AMD EPYC).", "r²SCAN single point, with a search for lower electronic states, in the DFT code, 2 runs (174 atoms): 43 to 143 s each on one H200.", "r²SCAN single point, with a search for lower electronic states, in the DFT code, 7 runs (174 atoms): 752 to 1,349 s each on 16 vCPUs (AMD EPYC, AMD EPYC 9755, Intel Xeon, Intel Xeon 6975P-C).", "PBEsol single point, with a search for lower electronic states, in the DFT code, 6 runs (174 atoms): 22 to 47 s each on one H100.", "RPBE single point, with a search for lower electronic states, in the DFT code, 6 runs (174 atoms): 25 to 65 s each on one H100.", "r²SCAN relaxation (174 atoms): 28 s on one H200.", "r²SCAN relaxation, 8 runs (174 atoms): 34 to 111 s each on one H100.", "r²SCAN single point, with a search for lower electronic states, in the DFT code, 3 runs (174 atoms): 141 to 145 s each on one H100."]}